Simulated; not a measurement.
{"film": "amorphous In–Ga–Zn oxide (In:Ga:Zn = 1:3:6)", "defect": "one H in an oxygen vacancy", "method": "Plane-wave PAW DFT in VASP 6.6.1, with the potentials In_d, Ga_d_GW, Zn, O and H, at 450 eV, in a periodic amorphous cell of about 72 metal atoms, made self-consistent at the one k-point (¼, ¼, ¼). Each run begins with a rough one in PBEsol, which in a charged cell gives a BRMIX warning, as it starts from neutral atoms. Every run is a single point at a structure that r²SCAN relaxed in our DFT code, in a cell that a learned potential had quenched. A defect's structure is a minimum from a search about one site. It needn't be the lowest there, nor its charge the stable one. The cell has one defect for about 100 O, and a uniform background cancels any charge. Its O are matched to the perfect film's by the least movement, which also names any vacant site, and a distance from the defect is from the nearest of that site and its H. r²SCAN and LAK are meta-GGAs, and HSE06 is a screened hybrid. A shift is a core electron's binding energy, as XPS sees it, less its element's mean in the perfect cell. An initial-state shift has no hole, and is that of the depth of r²SCAN's 1s level, for the metals too. A shift with the hole comes from the cost in total energy of taking an electron from one atom's O 1s, In 3d, Ga 2p or Zn 2p shell and out of the cell, while the valence electrons relax, without spin, and the atoms and the other core electrons are held. That cost less the 1s level's depth is set against its mean over eight O, or two atoms of that metal, drawn at random from the perfect cell, and the difference is added to the initial-state shift. A defect's cell is aligned with the perfect one on the levels of the half of the atoms that lie furthest from the defect. The atoms described are any hydroxyl's O, the nearest metal to any H on metal and, where electrons are trapped, the nearby metal or pair of metals whose spheres gain most s electrons in r²SCAN. Beside an H, those must also match the metals that hold the electrons in our DFT code. If that leaves no O or no metal, the most changed one is added, which is that within 4 Å whose 1s level the defect moves most, up or down. In, Ga and Zn count as bonded to O within 2.65, 2.35 and 2.5 Å, and to H within 2.45, 2.2 and 2.25, and H to O within 1.3.", "film's_making": "The film is modelled by 8 cubic, periodic and stoichiometric cells of 154 atoms, with no surface and no hydrogen of their own. A learned potential cooled each from a melt, at 10 K/ps from 1,900 to 700 K, at no pressure. r²SCAN relaxed the cells to zero pressure, though a cube keeps a shear stress of about 1 GPa, and aged them: it put a vacancy (neutral, and +2) or a proton at each O, or a hydride beside each metal atom, relaxed, undid that and relaxed again, and kept any form that was over 0.04 eV lower with no O–O or metal–metal bond. A wider search can still find lower ones. A sputtered or ALD film isn't made so, and its structure may differ.", "known_errors": "An initial-state shift can have the wrong sign beside a defect: in our first 450 or so defects, r²SCAN's hole added 0.4 to 1.0 eV at a hydroxyl, and took 0.3 to 1.0 eV from a metal with trapped electrons, 0.2 ± 0.1 from a hydride's metal and 0.1 ± 0.2 from an O beside a vacancy. Beside a charged defect that was alone, with no free carriers, the shifts would be roughly 0.2 eV higher for each positive charge and lower for each negative one, which can be 100% of them, and that isn't added. The few drawn atoms leave the zero of the shifts with a hole unsure by about 0.04 eV, or 8% of a shift of 0.5 eV. In five defects' cells, a cutoff of 600 eV or four k-points moved r²SCAN's shifts by at most 0.01 eV, or 2% of their mean size. Between gases, such shifts were within about 5% of those of PySCF with all electrons, though each metal had only two or three gases. No larger cell was tried, and no second code has repeated a film.", "lab_check": "Against hydroxyls' measured O 1s shifts in eight crystalline hydroxides and oxyhydroxides, r²SCAN's were 14% (0.16 eV) off on average, mostly too small, which passes our bar of 25%. LAK's and HSE06's were 12% off. In amorphous InGaZnO₄, ZnGa₂O₄ and ZnAl₂O₄, seven separations of O 1s from a metal's line, less the same in that metal's own oxide, were 92% (0.23 eV) off in r²SCAN, which misses that bar, though the sources themselves scatter by 0.1 to 0.3 eV. The shifts of metal–metal bonds in GaSe and InSe had the right sign and were 33% too small, but are too few for a test. No shift at a vacancy or a hydride was checked.", "series": "XPS shifts: single H atoms in oxygen vacancies in amorphous In–Ga–Zn oxide (In:Ga:Zn = 1:3:6)", "cell": {"name": "cell 2, site 146", "atoms_with_no_defect": "In7 Ga21 Zn42 O84", "side_Å": 12.38, "film's_density_g/cm³": 5.44}, "charge": "−1", "hydrogen_is": "H on metal", "metals_about_the_vacant_site_in_the_perfect_film": "GaZn2", "atoms_within_4_Å_of_the_defect_or_described_below,_by_their_numbers_in_this_cell,_xyz_in_Å": "the vacant site: -1.33 1.73 1.98; H 153: 0.00 0.00 0.00; Ga 8: -0.69 2.70 0.97; Zn 53: -0.02 0.87 -1.37; Zn 64: -0.79 0.26 1.46; Zn 48: -1.54 1.54 3.77; O 70: 2.02 -0.78 -1.06; O 113: 1.23 -0.14 2.24; O 71: -1.80 -1.43 1.22; Zn 45: 2.24 -1.06 0.83; O 136: -1.10 -0.29 3.71; Zn 57: -2.33 4.08 2.86; O 104: -1.67 0.13 -2.17; O 110: -3.48 0.97 0.29; O 144: -0.24 3.95 3.41; O 101: -2.90 2.80 4.21; O 141: -1.07 2.57 -0.95; O 116: -1.27 4.52 0.93; O 99: 1.21 2.87 0.86; O 72: 1.60 1.89 -1.95; Ga 26: -4.48 2.20 1.18; O 103: -3.82 3.88 1.47; Zn 67: -1.35 -3.03 0.37; Zn 63: -1.79 -1.83 -2.25; Zn 62: 3.26 0.79 -1.01; O 93: -0.56 2.09 5.49; In 1: 2.35 1.74 2.19; Zn 39: -2.94 1.72 -1.46; O 90: -3.86 -0.85 2.87; Ga 11: 0.64 -0.94 3.79; Ga 24: 0.71 3.25 4.78; O 148: 3.64 0.46 0.96; In 2: 1.88 -2.22 -2.48; Zn 30: -2.22 -1.81 3.30; O 149: 2.30 -2.93 1.26; In 0: -3.88 -1.07 0.83; Ga 22: 1.95 3.37 -0.76; O 98: 1.98 2.07 4.18", "about_this_form": ["Its H is bonded as at charge +1, and metals nearby trap the two further electrons. Except in Ga-rich films with no In, such forms nearly always lie over their site's form at +1 in HSE06, even with the Fermi level at the conduction edge."], "atoms": [{"line": "O 1s of atom 70", "is": "the most changed O within 4 Å", "neighbours_(and_how_many_O_each_metal_has)": "Zn at 1.92 Å (4 O), Zn at 2.00 Å (5 O), In at 2.02 Å (4 O)", "from_the_defect_Å": 2.41, "in_the_perfect_film": "Zn at 1.99 Å (4 O), Zn at 2.08 Å (4 O), In at 2.11 Å (5 O), Zn at 2.22 Å (5 O)", "moved_from_there_Å": 0.47, "initial-state_shift_in_r²SCAN_eV": -0.4, "of_which_the_change_from_the_perfect_film_eV": -0.87, "shift_with_the_hole_eV": {"r²SCAN": -0.67, "LAK": -0.71, "HSE06": -0.68}}, {"line": "Zn 2p of atom 53", "is": "the nearest metal to an H on metal", "neighbours": "O at 1.98, 2.00 and 2.05 Å; H at 1.62 Å; nearest metal Zn at 3.00 Å", "from_the_defect_Å": 1.62, "in_the_perfect_film": "O at 1.94, 1.99, 2.08 and 2.09 Å; nearest metal Zn at 3.17 Å", "moved_from_there_Å": 0.3, "initial-state_shift_in_r²SCAN_eV": 0.26, "of_which_the_change_from_the_perfect_film_eV": -0.35, "shift_with_the_hole_eV": {"r²SCAN": -0.04, "LAK": -0.09, "HSE06": -0.03}}, {"line": "Ga 2p of atom 8", "is": "a metal with a share of the trapped electrons", "neighbours": "O at 1.91, 1.92 and 1.96 Å; nearest metal Zn at 2.49 Å", "from_the_defect_Å": 1.54, "in_the_perfect_film": "O at 1.79, 1.84, 1.84 and 1.88 Å; nearest metal Zn at 2.94 Å", "moved_from_there_Å": 0.26, "s_electrons_gained_in_r²SCAN": 0.11, "initial-state_shift_in_r²SCAN_eV": 0.09, "of_which_the_change_from_the_perfect_film_eV": 0.14, "shift_with_the_hole_eV": {"r²SCAN": -0.48, "LAK": -0.45, "HSE06": -0.52}}], "other_atoms_within_4_Å": {"columns": "the atom (and its neighbours), its distance from the defect in Å, its initial-state shift in r²SCAN, and the change in that from the perfect film, in eV", "rows": ["Zn 64 (3 O and 1 H, was 4 O) 1.65 0.85 0.48", "Zn 48 (3 O, was 4 O) 1.81 0.51 0.60", "O 113 (InGaZn2) 2.56 0.16 -0.40", "O 71 (InZn3, was InZn2) 2.60 -0.01 -0.22", "Zn 45 (4 O) 2.61 -0.15 -0.29", "O 136 (GaZn3) 2.67 -0.11 -0.35", "Zn 57 (5 O) 2.70 -0.23 0.21", "O 104 (GaZn3) 2.74 0.09 -0.08", "O 110 (InGaZn) 2.84 -0.21 0.21", "O 144 (GaZn2) 2.85 -0.76 0.10", "O 101 (Zn4) 2.93 -0.21 0.21", "O 141 (GaZn3) 2.94 -0.31 -0.36", "O 116 (InGa2Zn) 2.99 0.14 -0.17", "O 99 (InGa2) 3.00 0.25 -0.30", "O 72 (Ga2Zn2) 3.15 0.52 -0.05", "Ga 26 (4 O) 3.28 0.08 0.10", "O 103 (Ga2Zn2) 3.34 0.22 0.05", "Zn 67 (3 O) 3.34 0.60 -0.06", "Zn 63 (4 O) 3.41 0.60 0.14", "Zn 62 (5 O) 3.50 -0.25 -0.35", "O 93 (GaZn3) 3.61 -0.23 -0.06", "In 1 (5 O) 3.65 0.03 -0.19", "Zn 39 (5 O) 3.71 -0.28 0.01", "O 90 (InGaZn) 3.73 -0.72 -0.29", "Ga 11 (4 O) 3.77 -0.19 -0.24", "Ga 24 (4 O) 3.78 -0.46 0.00", "O 148 (InGaZn2) 3.80 -0.11 -0.32", "In 2 (4 O, was 5 O) 3.82 -0.03 -0.32", "Zn 30 (4 O, was 3 O) 3.88 -0.27 -0.71", "O 149 (GaZn2) 3.93 0.17 -0.16", "In 0 (5 O) 3.96 -0.06 -0.01", "Ga 22 (4 O) 3.97 0.24 -0.13", "O 98 (InGaZn) 3.98 -0.41 -0.07"]}, "initial-state_shifts_in_r²SCAN_of_the_cell's_83_O": {"mean_change_from_the_perfect_film_of_the_18_within_4_Å_eV": -0.17, "greatest_eV": {"here": 0.84, "at_the_same_sites_in_the_perfect_film": 0.78}, "number_over_+0.8_eV": {"here": 1, "at_the_same_sites_in_the_perfect_film": 0}}, "rough_addition_to_the_shifts_beside_the_defect_if_it_were_alone,_with_no_background_or_free_carriers,_as_a_point_charge_in_the_film's_calculated_static_permittivity_eV": -0.23, "mean_seconds_for_one_hole_on_16_vCPUs,_with_the_last_two_starting_from_r²SCAN's_orbitals": {"the start in PBEsol": 185, "r²SCAN": 236, "LAK": 304, "HSE06": 2355}, "run_times": ["r²SCAN ground state, with core levels and field gradients, in VASP, 2 runs (154 atoms): 357 to 510 s each on 16 vCPUs (AMD EPYC, Intel Xeon).", "single points with a core hole in r²SCAN, then LAK, then HSE06, in VASP, 3 runs (154 atoms): 2,767 to 3,329 s each on 16 vCPUs (AMD EPYC, Intel Xeon).", "LAK ground state, with core levels and field gradients, in VASP (154 atoms): 654 s on 16 vCPUs (AMD EPYC).", "HSE06 ground state, with core levels and field gradients, in VASP (154 atoms): 2,977 s on 16 vCPUs (AMD EPYC)."]}